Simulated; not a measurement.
{"formula": "CrZrSbO6", "space_group": "P4_2nm", "property": "electric field gradients and quadrupole couplings", "method": {"name": "r²SCAN+U (U = 1 eV on Cr)", "program": "dft", "known_error": "In our tests on 74 crystals, none a known magnet or with a U, 83 quadrupole couplings lay typically 10% from the measured ones, but small ones can be far off, and in four salts with nearly degenerate d orbitals Fe's Mössbauer splittings were mostly 1.6 to 3 times too large."}, "notes": ["The gradients are for atoms at rest. Vzz is the tensor's principal value of largest size. A coupling is the size of eQVzz/h, for the isotope's tabulated quadrupole moment Q (Stone, IAEA, INDC(NDS)-0833, 2021). A site's number counts its element's sites in the structure's order.", "Spin–orbit coupling is left out, which can move the gradients at and beside Sb. In our tests it moved some heavy elements' by next to nothing, and Bi's in Bi₂Se₃ by over half.", "The gradients are those of the magnetic state, whose order, uneven filling of the orbitals or slight distortion can give a site a gradient or an asymmetry that the structure's symmetry forbids. Where it makes a site's atoms differ, the largest is given. An NQR line leaves out the hyperfine field of that order, which would split it.", "The remaining notes are on the crystal's structure and ground state.", "In our tests on oxides, the gap in r²SCAN with a U missed measured ones by 0.5 eV on average, and was about as often too wide as too narrow.", "r²SCAN+U can choose the wrong magnetic order, or give one to a crystal that really has none."], "values": {"sites": {"Cr": {"Vzz_1e21_V_per_m2": 0.93, "asymmetry": 0.26, "isotope": "53Cr", "quadrupole_coupling_size_MHz": 3.37, "highest_NQR_line_MHz": 1.7}, "Zr": {"Vzz_1e21_V_per_m2": 7.27, "asymmetry": 0.49, "isotope": "91Zr", "quadrupole_coupling_size_MHz": 30.9, "highest_NQR_line_MHz": 8.89}, "Sb": {"Vzz_1e21_V_per_m2": -4.63, "asymmetry": 0.08, "Vzz_axis": "along c", "isotope": "121Sb", "quadrupole_coupling_size_MHz": 60.8, "highest_NQR_line_MHz": 18.2}, "O1": {"Vzz_1e21_V_per_m2": 7.91, "asymmetry": 0.79, "isotope": "17O", "quadrupole_coupling_size_MHz": 4.89, "highest_NQR_line_MHz": 1.34}, "O2": {"Vzz_1e21_V_per_m2": 9.14, "asymmetry": 0.67, "isotope": "17O", "quadrupole_coupling_size_MHz": 5.66, "highest_NQR_line_MHz": 1.58}, "O3": {"Vzz_1e21_V_per_m2": 8.97, "asymmetry": 0.58, "isotope": "17O", "quadrupole_coupling_size_MHz": 5.55, "highest_NQR_line_MHz": 1.58}}}, "structure": {"cell": {"a": 4.709, "c": 9.357}, "sites": [["Cr", "2a", 0, 0, 0], ["Zr", "2a", 0, 0, 0.3304], ["Sb", "2a", 0, 0, 0.6658], ["O", "4c", 0.186, 0.186, 0.832], ["O", "4c", 0.1981, 0.1981, 0.5068], ["O", "4c", 0.2007, 0.2007, 0.1618]], "relaxed_in": "r²SCAN+U (U = 1 eV on Cr)", "starting_structure": "a calculated one from the Alexandria database"}, "ground_state": {"method": "r²SCAN+U", "program": "dft", "energy_above_hull_meV_per_atom": 43, "magnetic_order": "antiferromagnetic"}, "notes_on_the_results": {"notes": ["By Löwdin's projections, Sb's p orbital along the axis of Vzz holds 0.58 electrons, and the two across it 0.58 each on average. These counts move charge from anions to cations, so they compare only between sites with like neighbours, and to about 0.03 electron. In our tests an imbalance of under 0.2 electron followed the gradient poorly."]}, "run_times": {"this_property": ["r²SCAN+U single point with electric field gradients (36 atoms, 100 k-points, spin-polarised): 21 s on 16 vCPUs (AMD EPYC).", "r²SCAN+U single point (36 atoms, 100 k-points, spin-polarised): 38 s on 16 vCPUs (AMD EPYC).", "Together these used 16 vCPU-minutes."]}}